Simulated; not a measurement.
{"formula": "BaAg4Te3", "space_group": "P4/mmm", "property": "electric field gradients and quadrupole couplings", "method": {"name": "r²SCAN+rVV10", "program": "dft", "known_error": "In our tests on 74 crystals, 83 quadrupole couplings of various elements lay typically 10% from the measured ones, and within 25% four times in five, though small ones can be far off."}, "notes": ["The gradients are for atoms at rest. Vzz is the tensor's principal value of largest size. A coupling is the size of eQVzz/h, for the isotope's tabulated quadrupole moment Q (Stone, IAEA, INDC(NDS)-0833, 2021). A site's number counts its element's sites in the structure's order.", "Spin–orbit coupling is left out, which can move the gradients at and beside Te. In our tests it moved some heavy elements' by next to nothing, and Bi's in Bi₂Se₃ by over half.", "The remaining notes are on the crystal's structure and ground state.", "r²SCAN+rVV10 puts Cu's and Ag's filled d levels too high, so such a compound's gap is typically 0.6 to 1.1 eV too narrow, and can close.", "With spin–orbit coupling a gap in r²SCAN+rVV10 is usually too narrow, so it needn't be nearer the real one than the gap without."], "structure": {"cell": {"a": 4.399, "c": 11.216}, "sites": [["Ag", "4i", 0, 0.5, 0.3331], ["Ba", "1a", 0, 0, 0], ["Te", "1b", 0, 0, 0.5], ["Te", "2h", 0.5, 0.5, 0.1671]], "relaxed_in": "r²SCAN+rVV10", "starting_structure": "a calculated one from the Alexandria database"}, "values": {"sites": {"Ag": {"Vzz_1e21_V_per_m2": 1.91, "asymmetry": 0.46}, "Ba": {"Vzz_1e21_V_per_m2": 0.93, "asymmetry": 0.0, "Vzz_axis": "along c", "isotope": "137Ba", "quadrupole_coupling_size_MHz": 5.3, "highest_NQR_line_MHz": 2.65}, "Te1": {"Vzz_1e21_V_per_m2": 21.2, "asymmetry": 0.0}, "Te2": {"Vzz_1e21_V_per_m2": 9.35, "asymmetry": 0.0}}}, "ground_state": {"method": "r²SCAN+rVV10", "program": "dft", "energy_above_hull_meV_per_atom": 47, "magnetic_order": "none"}, "run_times": {"this_property": ["r²SCAN+rVV10 single point with electric field gradients (8 atoms, 196 k-points): 13 s on 4 vCPUs (AMD EPYC)."]}}